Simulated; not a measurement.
{"formula": "Na4CuAgP2", "space_group": "C2/m", "property": "refractive index and optical absorption", "method": {"name": "r²SCAN by independent particles, moved to HSE06's gap, without excitons, local fields, phonons or spin–orbit coupling", "program": "dft", "known_error": "In our tests on 54 crystals with direct gaps over 1.2 eV, it missed the refractive index measured below the gap by 3% on average, while Abbe numbers were about a quarter too high, and absorption near the edge was often only half the measured."}, "notes": ["The onsets share the error of HSE06's gap. In our tests on 80 compounds of Cu or Ag, HSE06 missed the measured gap by 0.35 eV on average, and was usually too narrow.", "Coordinates of k are in the reciprocal axes of the conventional cell."], "structure": {"cell": {"a": 7.048, "b": 8.631, "c": 5.367, "beta": 92.27}, "sites": [["Na", "8j", 0.1411, 0.3256, 0.2477], ["Cu", "2a", 0, 0, 0], ["Ag", "2c", 0, 0, 0.5], ["P", "4i", 0.2695, 0, 0.2313]], "relaxed_in": "r²SCAN", "starting_structure": "a calculated one from the Open Quantum Materials Database"}, "values": {"refractive_index_at_long_wavelengths": 2.9, "electronic_permittivity": 8.52, "refractive_index_at_589_nm": 3.3, "refractive_index_at_589_nm_by_polarisation": {"perpendicular to the ab plane": 3.29, "along b": 2.81, "along a": 3.81}, "birefringence_at_long_wavelengths": 0.795, "birefringence_at_589_nm": 0.992, "abbe_number": null, "onset_of_direct_absorption_at_1_per_μm_eV": 1.64, "onset_above_band_gap_eV": 0.29, "onset_of_direct_absorption_at_10_per_μm_eV": 1.85, "direct_absorption_at_589_nm_per_μm": 34, "efficiency_of_an_ideal_solar_cell_0.5_μm_thick_by_direct_absorption_percent": 26.3}, "ground_state": {"method": "r²SCAN", "program": "dft", "energy_above_hull_meV_per_atom": 0, "magnetic_order": "none"}, "notes_on_the_results": {"notes": ["Every transition is moved up by 0.37 eV, which makes the least direct gap 1.41 eV, as in HSE06. The band gap in HSE06 is 1.35 eV, and without phonons nothing is absorbed between the two.", "The transition across r²SCAN's least direct gap, at the zone-boundary point k = (0, 1, 0), is weak: its Kane energy 2|p|²/m is 0.65 eV, as a mean over polarisations. The first transition at that point whose mean Kane energy is 1 eV or more lies 0.33 eV higher.", "Some polarisation reaches 1 per μm at 1.43 eV, and at 1.97 eV all of them do, a spread of 0.53 eV. The first polarisation lies along b and the last along a, 90° apart.", "Up to 8 eV, the mean ε₂, smoothed by 0.1 eV, has peaks of 12 at 2.0 eV and 11 at 3.5 eV.", "Light of 589 nm lies above the direct gap, so the index there is the real part of a complex one, which we haven't tested and which can change fast with the wavelength. The mean index doesn't rise from 656 nm to 486, where it is 4.22 and 2.82, so it has no Abbe number.", "The mean indices, the absorption, its onsets and the efficiency are from n and k averaged over the three principal polarisations, whose permittivities are the eigenvalues of the complex tensor. The electronic permittivity is the mean of those eigenvalues in the static limit, and so needn't be the mean index squared. At 589 nm the three polarisations have indices of 2.81, 3.29 and 3.81, and coefficients 4πk/λ of 5.3, 88 and 10 per μm. The onsets that are given for single polarisations are for linear ones, which needn't be these. Where the polarisations differ much, a real film or powder can be far from their mean, depending on its grains' size and orientation. Strong transitions at lower photon energies push at least one polarisation's ε₁ near or below zero there. Local fields and those transitions' lifetimes would move and weaken that resonance, so the values at this wavelength are only rough.", "Sunlight (AM1.5G) offers 34.8 mA/cm² above the band gap of 1.35 eV, of which a film 500 nm thick on a mirror, with no reflection at its front, absorbs 27.4 by direct transitions. With only the radiative loss of a perfect absorber with that gap, a film's efficiency would be 26.3%.", "The remaining notes are on the crystal's structure and ground state.", "At its size, the gap in r²SCAN is typically 20 to 40% too narrow, by our tests, and can be under half the real one."]}, "run_times": {"this_property": ["HSE06 single point with band energies (8 atoms, 108 k-points, bands at 2 k-points): 20 s on 16 vCPUs (Intel Xeon).", "r²SCAN single point with independent-particle optics (8 atoms, 200 k-points, 100-point k-mesh for the optics, 74 bands, k·p interpolation between the k-points): 73 s on 4 vCPUs (Intel Xeon).", "r²SCAN single point with independent-particle optics (8 atoms, 200 k-points, 1 k-point for the optics, 12 empty bands): 35 s on 4 vCPUs (Intel Xeon).", "Together these used 13 vCPU-minutes."]}}